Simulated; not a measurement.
{"material": "amorphous Ni₆₁Si₃₉", "nominal_atomic_percent": {"Ni": 61.0, "Si": 39.0}, "how_its_cells_were_made": "The learned potential PET-MAD-S 1.6 cooled 6 melts of about 100 atoms (starting temperature 1600 to 1900 K) at 18 to 54 K/ps, with its pressure corrected to DFT's, to 45% of their starting temperature, and then to 300 K in a few ps. VASP, in r²SCAN at one k-point, without spin, then relaxed each glass's atoms and volume at 0 K. So fast a quench leaves more disorder than a real glass has, and the composition may really crystallise or unmix.", "cell": "Number 2 of 6. One cell's values scatter about the glass's.", "atoms_in_the_cell": {"Ni": 61, "Si": 39}, "structure": {"method": "A learned potential's quench, relaxed in r²SCAN by VASP.", "cubic_cell_side_angstrom": 10.418, "positions_angstrom": {"Ni": [[0.96, 0.8, 0.63], [7.96, 1.66, 8.3], [9.19, 7.91, 5.05], [8.71, 4.05, 4.5], [3.24, 0.43, 1.84], [4.65, 9.05, 5.41], [0.06, 3.39, 6.09], [4.43, 5.27, 7.04], [6.91, 2.42, 0.53], [3.0, 10.0, 10.02], [7.47, 10.38, 2.13], [0.69, 9.19, 3.59], [8.45, 4.73, 7.58], [4.37, 2.2, 0.43], [1.84, 2.69, 7.54], [0.1, 5.3, 2.18], [0.26, 2.99, 3.12], [5.69, 6.69, 5.2], [5.09, 9.84, 3.06], [3.32, 0.59, 4.39], [4.92, 4.29, 2.35], [10.4, 2.52, 9.42], [5.87, 1.82, 2.71], [1.84, 7.11, 2.16], [5.93, 1.86, 6.79], [6.26, 3.77, 8.51], [4.02, 8.29, 1.41], [3.87, 1.42, 8.28], [6.72, 7.84, 9.06], [2.29, 2.92, 4.7], [7.6, 6.42, 3.41], [9.77, 0.17, 9.1], [7.77, 0.24, 6.05], [8.66, 7.42, 7.39], [2.17, 4.93, 6.26], [6.97, 8.93, 4.36], [1.59, 0.31, 8.06], [9.09, 8.31, 9.73], [9.98, 4.9, 10.02], [2.13, 9.18, 5.69], [6.44, 4.29, 5.97], [4.77, 7.69, 7.44], [9.71, 8.99, 1.49], [0.52, 6.73, 8.65], [1.35, 6.96, 4.59], [4.81, 2.65, 4.71], [5.78, 9.98, 7.9], [4.69, 6.15, 9.48], [9.11, 3.28, 1.24], [10.17, 9.9, 6.27], [10.18, 5.8, 6.2], [9.61, 1.52, 4.88], [7.24, 10.25, 10.02], [9.84, 0.75, 2.53], [1.93, 5.39, 0.01], [3.6, 3.88, 9.02], [3.8, 6.52, 3.45], [2.41, 8.26, 8.09], [2.41, 4.46, 2.57], [6.04, 6.52, 1.16], [8.59, 6.55, 1.16]], "Si": [[5.86, 0.6, 4.8], [6.73, 8.38, 6.48], [1.71, 9.2, 1.4], [6.43, 6.0, 7.68], [8.28, 3.53, 9.55], [7.97, 6.01, 5.58], [0.76, 4.77, 4.36], [7.39, 4.69, 1.75], [0.86, 9.04, 9.48], [4.58, 8.5, 9.53], [3.3, 7.01, 5.81], [5.67, 7.69, 3.07], [8.93, 1.07, 0.52], [0.55, 4.5, 8.03], [8.16, 9.58, 8.02], [3.63, 9.94, 7.23], [5.42, 0.19, 0.98], [0.31, 6.99, 0.5], [9.85, 7.27, 3.04], [0.99, 3.46, 0.96], [4.13, 4.78, 4.78], [8.9, 9.94, 4.08], [2.33, 2.03, 9.76], [5.84, 1.49, 9.15], [6.57, 3.76, 3.83], [8.06, 2.65, 6.22], [3.93, 3.1, 6.72], [10.07, 1.51, 7.3], [1.49, 1.1, 3.14], [5.38, 4.23, 0.11], [3.57, 2.47, 2.77], [3.69, 5.98, 1.21], [7.36, 8.43, 0.97], [8.22, 2.18, 3.01], [3.05, 8.77, 3.6], [2.71, 6.01, 8.32], [1.56, 1.05, 5.83], [8.36, 6.25, 9.32], [0.58, 7.82, 6.63]]}}, "density": {"method": "The volume that VASP's r²SCAN gave after the learned potential's quench.", "known_error": "Against 31 measured amorphous metals it was 3% high on average, and its root-mean-square error in a change was 9%.", "g_per_cm3": 6.87}, "resistivity": {"method": "Calculated by the Kubo–Greenwood formula, in r²SCAN without spin, by our plane-wave PAW DFT code, at 500 eV on a shifted 3×3×3 mesh. The formula's delta function is broadened to a half-width of 0.1 eV at 1/e of its height. The conductivity is averaged over the axes. The structure is VASP's relaxed one, with no thermal motion, so the temperature enters only by the Fermi function. Spin–orbit coupling, localisation beyond the cell, and a real sample's impurities, voids and surfaces are left out.", "known_error": "It narrowly missed our bar on 93 measured amorphous metals with under 40% of Mn, Fe and Co. It was about 10% low on average, and the root-mean-square error of the logarithm was 26% (32% among films), against 53% for one constant. By a split made afterwards, the 71 that are based on transition metals give 21% against 28%, with 83% of clearly different pairs in the right order, where our bar is 85%. All ten that measure over 300 µΩ cm came out at 0.4 to 0.7 of that. Only one of the 93 held nitrogen, and none was a boride or phosphide of an early transition metal.", "cautions": ["Some of these results are doubtful; see the notes after them."], "at_300_k_microohm_cm": 174.0, "at_other_broadenings_microohm_cm": {"0.05 eV": 213.0, "0.2 eV": 167.0, "0.4 eV": 174.0}, "notes_on_the_results": {"cautions": ["Halving or doubling the broadening changes it by over a fifth, so it isn't converged.", "Among the checked alloys that were calculated at 100 to 200 µΩ cm, one constant did as well as this method (22%), so a small difference from another such alloy may not be real."]}}, "density_of_states": {"method": "Our sums over the same levels, in r²SCAN without spin, by our plane-wave PAW DFT code, each broadened by exp(−x²/s²) with s = 0.15 eV, and counting both spins.", "known_error": "It wasn't checked against measurements. A measured Sommerfeld coefficient is larger than the bare one, by the electrons' coupling to vibrations and spins.", "at_the_fermi_level_per_ev_and_atom": 0.36}, "run_times": ["r²SCAN ground state and Kubo–Greenwood sums in our DFT code (100 atoms): 148 s on 16 vCPUs (AMD EPYC)."]}